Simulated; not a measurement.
{"formula": "Ag3VSe3S", "space_group": "R3m", "property": "Raman spectrum", "method": {"name": "harmonic modes at Γ, from force constants by displacements in r²SCAN+rVV10, and Born charges and Raman tensors by perturbation theory in r²SCAN, with Placzek's formula for a powder's areas at 532 nm and 300 K, off resonance", "program": "The DFT code, with our own scripts for the modes, their symmetries and their areas", "known_error": "In our tests on 40 insulators, half of 110 measured Raman lines were met within 1.4%, and nine in ten within 7%; the line of largest area was the one that is measured strongest in 8 of 10 crystals (whose spectra we took from memory), and no efficiency was set against a measured one."}, "notes": ["Strongest means of largest area. Widths aren't calculated, and a narrow line may stand taller.", "Only a few kinds of bond are examined in naming a mode's motion, so it may also stretch others.", "Stability away from Γ wasn't calculated.", "The remaining notes are on the crystal's structure and ground state.", "r²SCAN+rVV10 puts Cu's and Ag's filled d levels too high, so such a compound's gap is typically 0.6 to 1.1 eV too narrow, and can close."], "caution": "Some of these results are doubtful; see the notes after them.", "values": {"lines_allowed_by_symmetry": 12, "strongest_line_cm-1": 239, "strongest_line_percent_of_area": 21, "strongest_line_efficiency_1e-9_per_cm_per_sr": 1600, "total_efficiency_1e-9_per_cm_per_sr": 7500, "lines": [{"frequency_cm-1": 32, "symmetry": "E", "area_percent_of_strongest": null, "kinetic_energy_and_motion": "Ag 79%, Se 17%"}, {"frequency_cm-1": 96, "symmetry": "E", "area_percent_of_strongest": 3, "kinetic_energy_and_motion": "Ag 73%, Se 26%"}, {"frequency_cm-1": 106, "symmetry": "A1", "area_percent_of_strongest": 5, "kinetic_energy_and_motion": "Ag 89%"}, {"frequency_cm-1": 126, "symmetry": "A1", "area_percent_of_strongest": 29, "kinetic_energy_and_motion": "Ag 36%, Se 25%, V 23%"}, {"frequency_cm-1": 126, "symmetry": "E", "area_percent_of_strongest": 58, "kinetic_energy_and_motion": "Ag 50%, Se 33%, V 16%"}, {"frequency_cm-1": 179, "symmetry": "E", "area_percent_of_strongest": 36, "kinetic_energy_and_motion": "Se 80%, Ag 19%"}, {"frequency_cm-1": 191, "symmetry": "E", "area_percent_of_strongest": 74, "kinetic_energy_and_motion": "Se 81%, Ag 18%"}, {"frequency_cm-1": 199, "symmetry": "A1", "area_percent_of_strongest": 39, "kinetic_energy_and_motion": "Se 75%, Ag 23%"}, {"frequency_cm-1": 239, "symmetry": "A1", "area_percent_of_strongest": 100, "kinetic_energy_and_motion": "Se 53%, S 23%, V 22%"}, {"frequency_cm-1": 270, "symmetry": "E", "area_percent_of_strongest": 64, "kinetic_energy_and_motion": "S 63%"}, {"frequency_cm-1": 314, "symmetry": "E", "area_percent_of_strongest": 39, "kinetic_energy_and_motion": "V 61%, S 25%"}, {"frequency_cm-1": 396, "symmetry": "A1", "area_percent_of_strongest": 22, "kinetic_energy_and_motion": "S 53%, V 46%; stretches V–S"}], "optical_modes_by_where_symmetry_allows_them": {"Raman and infrared": "5A1 + 7E", "neither Raman nor infrared": "2A2"}, "mean_electronic_permittivity": 6.09}, "structure": {"cell": {"a": 8.378, "c": 10.852}, "sites": [["Ag", "9b", 0.1674, 0.8326, 0], ["V", "3a", 0, 0, 0.1655], ["Se", "9b", 0.1562, 0.8438, 0.2374], ["S", "3a", 0, 0, 0.9614]], "relaxed_in": "r²SCAN+rVV10", "starting_structure": "a calculated one from the Open Quantum Materials Database"}, "ground_state": {"method": "r²SCAN+rVV10", "program": "dft", "energy_above_hull_meV_per_atom": 92, "magnetic_order": "none"}, "notes_on_the_results": {"notes": ["Its lines under 50 cm⁻¹ aren't counted among the strongest, in the shares or in the efficiencies. They lie close to the laser's own line, and their areas go nearly as the inverse square of an unsure frequency. As calculated, and in percent of the strongest line above 50 cm⁻¹, the area is 2 at 32 cm⁻¹.", "The line at 191 cm⁻¹ is 74% as strong as the strongest, so the calculation's error could make them change places.", "In the vibration at 239 cm⁻¹, with the largest move of an atom taken as 0.1 Å, the first-order changes of length include +0.02 Å for V–S (2.21 Å long), +0.08 Å for V–Se (2.40 Å long), +0.02 Å for Ag–S (2.46 Å long) and 0.00 to +0.04 Å for Ag–Se (2.56 to 2.58 Å long, and changing most at 2.58).", "With a least direct gap of only 1.02 eV in r²SCAN+rVV10, the Raman strengths are rough, and in our test a gap of 1.2 eV gave ZnO the wrong strongest line. They grow fast as a gap narrows, so any error in the gap shows in them, and a laser of 2.33 eV that is near the real gap, or above it, gives other strengths, by resonance.", "Polar modes are given at their transverse frequencies, with only the Raman area that is scattered within about 15 cm⁻¹ of those. Their longitudinal and oblique waves scatter at other frequencies, up to 405 cm⁻¹, and are left out of the lines, the total and the shares."]}, "run_times": {"this_property": ["r²SCAN+rVV10 finite-difference Γ-point phonons with their ground state (8 atoms, 108 k-points): 1.9 min on 16 vCPUs (Intel Xeon).", "r²SCAN DFPT permittivity and Born charges with their ground state (8 atoms, 108 k-points, further k-points of its own for the field's response): 18 s on 16 vCPUs (AMD EPYC).", "r²SCAN DFPT Raman tensors and χ⁽²⁾ with their ground state (8 atoms, 4×4×4 k-mesh, 5×5×5 k-mesh for the density and further k-points of its own for the field's response): 70 s on 16 vCPUs (AMD EPYC).", "Together these used 54 vCPU-minutes."]}}